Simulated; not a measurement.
{"formula": "Sr3Ca7Au4", "space_group": "C2/m", "property": "orbital make-up of the electronic states", "method": {"name": "r²SCAN, with Löwdin's projections of the states", "program": "our DFT code", "known_error": "In our tests on 61 crystals, our DFT code and VASP agreed within 0.05 eV on a centre and 1 point on a share nine times in ten, but another choice of orbitals often changes a share by 10 to 60% of itself, and typically moves a centre by 0.1 eV, or by 0.3 for an early metal's d and 0.7 for a metal's p."}, "notes": ["Our DFT code projects the states on free atoms' orbitals, made orthogonal by Löwdin's method, and our own script averages over energy, so counts and shares are approximate.", "A shell's centre is the mean energy of the middle 80% of its filled states, over all its element's atoms, and its marks are the means around their 10% and 90% points. Its count includes its share of the bonds, so a formally empty shell has one too.", "Energies are from the Fermi level, and states are counted down to −12 eV. A shell may have gaps between its marks, so its centre is a mean and needn't be a level. Weight in a distant band can pull a mark far out, and the centre too.", "Densities of states are of both spins, and are converged to about 5%, except beside narrow peaks and in dips. Those at the Fermi level are averaged over about 0.1 eV, so beside a steep edge they take in its tail.", "The rest of the states lies in shells that aren't named, such as most elements' outer s, or in no orbital, as between the atoms. Most metals' empty p shells aren't projected on, so their neighbours' counts and shares take in part of that weight.", "The empty d shells of Sr and Ca are projected on for the shares, and not for the counts.", "The d shells of Sr and Ca are wide enough to take in part of the neighbours' states, so their weight at the Fermi level can be too high.", "These states are calculated without spin–orbit coupling, which would split Au 5d."], "values": {"filled_shells": {"Au 5d": {"electrons_per_atom": 9.9, "centre_eV": -4.72, "lower_mark_eV": -4.9, "upper_mark_eV": -4.6}}, "states_at_the_fermi_level_per_eV_per_atom": 0.8, "mean_states_per_eV_per_atom_in_ranges_from_the_fermi_level": {"−1.5 to 0 eV": 0.5, "−0.3 to 0 eV": 0.63, "0 to 0.3 eV": 0.99, "0 to 1.5 eV": 1.09}, "shares_at_the_fermi_level_percent": {"Ca 3d": 42, "Sr 4d": 20, "Au 5d": 1, "the rest": 37}, "states_at_the_fermi_level_per_eV_per_atom_of_its_element": {"Sr 4d": 0.74, "Ca 3d": 0.66, "Au 5d": 0.036}}, "structure": {"cell": {"a": 19.24, "b": 4.641, "c": 12.214, "beta": 122.19}, "sites": [["Sr", "2a", 0, 0, 0], ["Sr", "4i", 0.3102, 0, 0.2965], ["Ca", "2c", 0, 0, 0.5], ["Ca", "4i", 0.1714, 0, 0.4247], ["Ca", "4i", 0.3151, 0, 0.9726], ["Ca", "4i", 0.4939, 0, 0.7335], ["Au", "4i", 0.1182, 0, 0.8249], ["Au", "4i", 0.3286, 0, 0.7298]], "relaxed_in": "r²SCAN", "starting_structure": "a calculated one from the Alexandria database"}, "ground_state": {"method": "r²SCAN", "program": "our DFT code", "energy_above_hull_meV_per_atom": 65, "magnetic_order": "none"}, "notes_on_the_results": {"notes": ["Within 1.5 eV of the Fermi level the density of states, per eV and atom and averaged over about 0.1 eV, is highest (1.56) at +1.40 eV. Within 1.5 eV of the Fermi level it is lowest (0.34) at −0.80 eV."]}, "run_times": {"this_property": ["Our DFT code, r²SCAN single point with density of states, 2 runs (14 atoms, 8×8×8 k-mesh, 15×15×15 k-mesh for the density of states): 5.6 to 7.7 min each on 16 vCPUs (Intel Xeon).", "Of these, the runs added for the analysis of the shells (methods run: r²SCAN) used 2.1 vCPU-hours.", "Of these, the runs added for the analysis of the Fermi level (methods run: r²SCAN) used 90 vCPU-minutes.", "A calculation may also rest on runs that weren't added for it."]}}